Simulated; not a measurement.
{"formula": "Pb3Zn3(TeO6)(PO4)2", "space_group": "P321", "property": "orbital make-up of the electronic states", "method": {"name": "r²SCAN, with Löwdin's projections of the states", "program": "our DFT code", "known_error": "In our tests on 61 crystals, our DFT code and VASP agreed within 0.05 eV on a centre and 1 point on a share nine times in ten, but another choice of orbitals often changes a share by 10 to 60% of itself, and typically moves a centre by 0.1 eV, or by 0.3 for an early metal's d and 0.7 for a metal's p."}, "notes": ["Our DFT code projects the states on free atoms' orbitals, made orthogonal by Löwdin's method, and our own script averages over energy, so counts and shares are approximate.", "A shell's centre is the mean energy of the middle 80% of its filled states, over all its element's atoms, and its marks are the means around their 10% and 90% points. Its count includes its share of the bonds, so a formally empty shell has one too.", "What a shell has below the lowest energy that is counted, as in the 2s bands of N, O and F, is left out, so its count can be short.", "In our tests against measurement (in arXiv:1505.05245 and arXiv:2007.11150), r²SCAN put the d states of Zn and Cd 1.6 to 3.2 eV too high.", "Energies are from the valence-band top, and states are counted down to −12 eV, or −17 for Pb 6s, Zn 3d and Te 5s. A shell may have gaps between its marks, so its centre is a mean and needn't be a level. Weight in a distant band can pull a mark far out, and the centre too.", "The shares of the highest filled and the lowest empty state are means over any states that are degenerate with them. Those within 0.3 eV can differ, since a flatter band nearby can outweigh that state.", "The rest of the states lies in shells that aren't named, such as most elements' outer s, or in no orbital, as between the atoms. Most metals' empty p shells aren't projected on, so their neighbours' counts and shares take in part of that weight.", "These states are calculated without spin–orbit coupling, which would split Pb 6p and Te 5p.", "The remaining notes are on the crystal's structure and ground state.", "The gap in r²SCAN is typically 20 to 30% too narrow, by our tests.", "With spin–orbit coupling a gap in r²SCAN is usually too narrow, so it needn't be nearer the real one than the gap without."], "structure": {"cell": {"a": 8.402, "c": 5.195}, "sites": [["Pb", "3e", 0.4063, 0, 0], ["Zn", "3f", 0.7506, 0, 0.5], ["P", "2d", "1/3", "2/3", 0.4526], ["Te", "1a", 0, 0, 0], ["O", "2d", "1/3", "2/3", 0.7458], ["O", "6g", 0.0923, 0.2165, 0.7883], ["O", "6g", 0.2007, 0.7269, 0.3382]], "relaxed_in": "r²SCAN", "starting_structure": "a measured one from the Crystallography Open Database"}, "values": {"filled_shells": {"Pb 6s": {"electrons_per_atom": 1.9, "centre_eV": -4.87, "lower_mark_eV": -6.8, "upper_mark_eV": -0.4}, "Pb 6p": {"electrons_per_atom": 0.9, "centre_eV": -2.82, "lower_mark_eV": -5.5, "upper_mark_eV": -0.7}, "Zn 3d": {"electrons_per_atom": 9.9, "centre_eV": -3.89, "lower_mark_eV": -5.3, "upper_mark_eV": -1.7}, "P 3p": {"electrons_per_atom": 1.0, "centre_eV": -4.99, "lower_mark_eV": -6.2, "upper_mark_eV": -2.7}, "Te 5s": {"electrons_per_atom": 0.7, "centre_eV": -9.36, "lower_mark_eV": -9.5, "upper_mark_eV": -6.7}, "Te 5p": {"electrons_per_atom": 1.2, "centre_eV": -5.13, "lower_mark_eV": -6.0, "upper_mark_eV": -2.8}, "O 2p": {"electrons_per_atom": 5.1, "centre_eV": -2.6, "lower_mark_eV": -6.2, "upper_mark_eV": -0.4}}, "shares_within_0.3_eV_of_the_valence_band_top_percent": {"O 2p": 80, "Pb 6s": 8, "Zn 3d": 8, "Pb 6p": 2, "the rest": 2}, "shares_within_0.3_eV_of_the_conduction_band_bottom_percent": {"Pb 6p": 72, "O 2p": 7, "Te 5p": 2, "the rest": 20}, "shares_of_the_highest_filled_state_percent": {"O 2p": 83, "Zn 3d": 9, "Pb 6s": 6, "Pb 6p": 1, "the rest": 1}, "shares_of_the_lowest_empty_state_percent": {"Pb 6p": 73, "O 2p": 5, "Te 5p": 2, "the rest": 20}}, "ground_state": {"method": "r²SCAN", "program": "our DFT code", "energy_above_hull_meV_per_atom": 0, "magnetic_order": "none"}, "run_times": {"this_property": ["Our DFT code, r²SCAN single point with density of states (23 atoms, 80 k-points, 704-point k-mesh for the density of states): 45 s on 16 vCPUs (AMD EPYC)."]}}